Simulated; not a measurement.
{"formula": "ZrRu", "space_group": "Pm-3m", "property": "relaxed structure and ground state", "method": {"name": "PBE", "program": "VASP 6.6.1", "in_general": "The crystal is relaxed with density functional theory in VASP, a plane-wave PAW code, using PBE, a GGA functional, with spin. DFT starts from a learned potential's guess (PET-MAD or PET-OMat) where that lies near the starting structure, and from the starting structure too where the guess goes far. A few collinear magnetic orders are tried wherever a moment survives, and the relaxation keeps the starting symmetry unless such an order lowers it. All this is at 0 K, for perfectly ordered crystals, without zero-point energy, spin–orbit coupling, a Hubbard U or long-range dispersion forces. VASP gives the energies, forces and stresses, and our own optimiser moves the atoms and the cell, with the stress corrected for the finite cutoff."}, "structure": {"cell": {"a": 3.27}, "sites": [["Zr", "1a", 0, 0, 0], ["Ru", "1b", 0.5, 0.5, 0.5]], "relaxed_in": "PBE", "starting_structure": "a measured one from the Crystallography Open Database", "before_relaxation": {"space_group": "Pm-3m", "cell": {"a": 3.25}, "sites": [["Zr", "1a", 0, 0, 0], ["Ru", "1b", 0.5, 0.5, 0.5]]}}, "values": {"volume_Å3_per_atom": 17.49, "density_g_per_cm3": 9.13, "formation_energy_eV_per_atom": -0.653, "band_gap_eV": 0.0, "magnetic_order": "none"}, "measured": ["Measured at an unlisted temperature: a = 3.250 Å (Zeitschrift für Metallkunde 54, 455, 1963; COD 1539013). The relaxed volume is 1.9% larger."], "notes_on_the_results": {"notes": ["Relaxed ZrRu: space group Pm-3m, 2 atoms in the primitive cell, 17.49 Å³ per atom, 9.13 g/cm³", "Neighbours: Zr has 8 Ru at 2.83 Å and 6 Zr at 3.27 Å. Ru has 8 Zr at 2.83 Å and 6 Ru at 3.27 Å.", "Formation energy: −0.653 eV per atom, from hcp Zr (space group P6_3/mmc) and hcp Ru (space group P6_3/mmc).", "Magnetism: no moments. No lower state came from starting with parallel spins.", "Band gap (PBE): none, so it is a metal. Its electrons could fill whole bands, but these overlap the next by at least 1.51 eV. The density of states at the Fermi level, averaged over about 0.1 eV, is 0.28 per eV per atom."]}, "run_times": {"this_calculation": ["VASP, PBE single point, 3 runs (2 atoms, light settings): from 9 s (1,024 k-points) to 19 s (128 k-points, spin-polarised) on 16 vCPUs, summing to 45 s.", "The learned potential PET-OMat, finite-difference Hessian to precondition DFT's relaxation, 2 runs (2 atoms): 6 to 9 s each on 4 vCPUs (AMD EPYC).", "VASP, PBE relaxation, 2 runs (2 atoms): 9 s (1,372 k-points, 1 step) and 24 s (3,456 k-points, 2 steps) on 16 vCPUs (AMD EPYC).", "VASP, PBE single point with band energies (2 atoms, 1,372 k-points, bands at 140 k-points): 18 s on 16 vCPUs (AMD EPYC).", "Together these used 27 vCPU-minutes."]}}